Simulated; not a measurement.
{"formula": "SrMn2AsP", "space_group": "I4mm", "property": "lattice thermal conductivity", "of": {"temperature_K": 300}, "method": {"name": "the phonons' Boltzmann equation with three-phonon, four-phonon and isotope scattering but none by spins, and wave-like tunnelling between branches, on forces from r²SCAN", "program": "The DFT code, phono3py 4.13 and FourPhonon 1.3, with our own scripts for the force constants", "known_error": "In our test of r²SCAN near 300 K on 44 crystals that are bonded in three dimensions, it lay typically 13% above single crystals' measured values and 50% above polycrystals', and one in ten was off by a factor of 2. None of those was a metal or a magnet, or held hydrogen."}, "notes": ["As and P are ordered here on sites with like surroundings, over which a real sample may mix them at random. The conductivity is the ordered model's. Scattering by disorder is left out, so the disordered alloy's may be several times lower, above all where it mixes unlike masses.", "The conductivity is a mean over directions, for the perfect lattice as it is at 0 K, whether or not that survives to this temperature.", "The force constants were fitted to the forces in 138 randomly displaced supercells, with Born charges found by perturbation theory with PBEsol+U, on the crystal as relaxed in that, with a U of 3.9 eV on Mn.", "The forces are those of the antiferromagnetic state that was calculated, at 0 K. Heat that the spins carry is left out, and so is their scattering of phonons. That scattering would lower the lattice's part, above all where the spins are disordered. In our test at 300 K, MnF₂, MnO and MnTe, and NiO and Fe₂O₃ with a U, came out at 0.7 to 1.4 times their measured conductivities, but Cr₂O₃ at 3.4 times.", "The strongest bonds set the cubic forces' share, which says little of a loosely held atom.", "The carriers' medians are weighted by the heat that each mode carries, and that of the free path needn't be the product of the other two. These medians follow whichever modes still carry the heat, so more scattering can raise them.", "The carriers' speed along a direction is only its part that way, and the figures that name no direction are of the mean.", "Branches are counted from the lowest at each wavevector.", "The phonons' mesh has 2,890 wavevectors, and a listed mode's share of the heat is that of all its equivalent wavevectors together. The modes nearest Γ also stand for the longer waves that the mesh misses, so their shares, and those of the lowest frequencies, depend on the mesh.", "Tunnelling between branches is in the conductivity, and is left out of the shares of the heat and of the medians.", "The heat capacity and the diffusivity too are the vibrations' alone.", "Wavevectors q are in the reciprocal axes of the conventional cell.", "The remaining notes are on the crystal's structure and ground state.", "r²SCAN can choose the wrong magnetic order, or give one to a crystal that really has none."], "caution": "The crystal's structure or ground state is in some doubt; see the notes after the results.", "structure": {"cell": {"a": 4.025, "c": 12.824}, "sites": [["Sr", "2a", 0, 0, 0], ["Mn", "4b", 0, 0.5, 0.2427], ["As", "2a", 0, 0, 0.3618], ["P", "2a", 0, 0, 0.6361]], "relaxed_in": "r²SCAN", "starting_structure": "a calculated one from the Open Quantum Materials Database"}, "values": {"conductivity_W_per_m_K": 3.8, "conductivity_by_axis_W_per_m_K": {"a": 4.7, "b": 4.7, "c": 2.0}, "isotopically_pure_conductivity_W_per_m_K": 3.8, "conductivity_in_100_nm_grains_W_per_m_K": 2.8, "conductivity_by_axis_within_one_100_nm_grain_W_per_m_K": {"a": 3.6, "b": 3.6, "c": 1.3}, "frequency_below_which_heat_is_carried_in_100_nm_grains_cm-1": {"50%": 70, "90%": 178}, "percent_of_heat_by_the_lowest_three_branches_in_100_nm_grains": 62, "lattice_thermal_diffusivity_mm2_per_s": 2.0, "isochoric_heat_capacity_MJ_per_m3_K": 1.87, "heat_carriers": {"median_free_path_nm": 16, "median_speed_km_per_s": 2.2, "median_lifetime_ps": 7.2, "percent_of_heat_capacity_that_carries_half_the_heat": 2.1}, "heat_carriers_along_the_best_direction": {"median_speed_km_per_s": 1.6, "median_lifetime_ps": 6.1, "percent_of_heat_capacity_that_carries_half_the_heat": 1.8}, "heat_carriers_along_the_worst_direction": {"median_speed_km_per_s": 1.9, "median_lifetime_ps": 10, "percent_of_heat_capacity_that_carries_half_the_heat": 0.33}, "frequency_below_which_heat_is_carried_cm-1": {"50%": 60, "90%": 161}, "percent_of_heat_by_frequency_cm-1": {"0 to 25": 16, "25 to 50": 22, "50 to 75": 28, "75 to 100": 13, "100 to 125": 6, "125 to 150": 4, "150 to 175": 4, "175 to 200": 1, "200 to 225": 3, "over 225": 4}, "percent_of_heat_by_branch": {"1": 13, "2": 32, "3": 26, "4": 6, "5": 4, "6": 4, "7 to 15": 16}, "modes_that_carry_the_most_heat": [{"branch": 3, "at": "q = (1/17, 0, 0)", "equivalent_wavevectors": 4, "frequency_cm-1": 24, "speed_km_per_s": 4.9, "lifetime_ps": 80, "percent_of_heat": 5.4}, {"branch": 2, "at": "q = (1/17, 0, 1/5)", "equivalent_wavevectors": 8, "frequency_cm-1": 19, "speed_km_per_s": 2.7, "lifetime_ps": 83, "percent_of_heat": 3.0}, {"branch": 2, "at": "q = (1/17, 1/17, 0)", "equivalent_wavevectors": 4, "frequency_cm-1": 22, "speed_km_per_s": 3.1, "lifetime_ps": 82, "percent_of_heat": 2.0}, {"branch": 3, "at": "q = (2/17, 0, 0)", "equivalent_wavevectors": 4, "frequency_cm-1": 47, "speed_km_per_s": 4.6, "lifetime_ps": 42, "percent_of_heat": 1.8}, {"branch": 3, "at": "q = (0, 0, 1/5)", "equivalent_wavevectors": 2, "frequency_cm-1": 21, "speed_km_per_s": 4.1, "lifetime_ps": 66, "percent_of_heat": 1.7}, {"branch": 3, "at": "q = (1/17, 1/17, 0)", "equivalent_wavevectors": 4, "frequency_cm-1": 32, "speed_km_per_s": 4.5, "lifetime_ps": 29, "percent_of_heat": 1.4}, {"branch": 3, "at": "q = (2/17, 1/17, 1/5)", "equivalent_wavevectors": 16, "frequency_cm-1": 52, "speed_km_per_s": 4.2, "lifetime_ps": 11, "percent_of_heat": 1.4}, {"branch": 3, "at": "q = (2/17, 0, 1/5)", "equivalent_wavevectors": 8, "frequency_cm-1": 49, "speed_km_per_s": 4.4, "lifetime_ps": 16, "percent_of_heat": 1.2}], "heat_capacity_weighted_anharmonic_linewidth_percent_of_frequency": 1.4, "cubic_forces_at_classical_thermal_displacements_percent_of_harmonic": 20, "four_phonon_percent_of_heat_carrying_phonons_scattering": 15, "tunnelling_percent_of_conductivity": 2}, "ground_state": {"method": "r²SCAN", "program": "dft", "energy_above_hull_meV_per_atom": 6, "magnetic_order": "antiferromagnetic"}, "notes_on_the_results": {"notes": ["The conductivity would be 21% higher without four-phonon scattering, and 5% lower in the relaxation-time approximation.", "Our own correction for the longest sound waves, which phono3py's mesh samples poorly, gives 7% of the conductivity.", "The grains' walls are taken to scatter every phonon. The conductivity in grains includes 0.09 W/(m K) of tunnelling, which was calculated again with the walls' scattering added to the modes' widths. The values by axis within one grain include tunnelling.", "By the fitted force constants, the lowest optical mode at Γ is 77 cm⁻¹, moving the atoms mostly perpendicular to c, with 71% of its kinetic energy on Sr and 17% on Mn; and the lowest mode of the waves that double the cell, at the zone-boundary point q = (0, 0, 1), is 33 cm⁻¹, moving the atoms mostly perpendicular to c, with 52% of its kinetic energy on Mn, 34% on As and 14% on P. Under 40 cm⁻¹ the fit can be off by tens of cm⁻¹, and can hide a weak instability. A mode can be low because its atoms are heavy, so these shares needn't show which atom is held most loosely.", "A separate calculation of its harmonic spectrum, by frozen waves, found no imaginary mode at its own wavevectors.", "The remaining notes are on the crystal's structure and ground state.", "Without a U, the gap in r²SCAN of a compound with moments on an open d shell can be several times too narrow."]}, "run_times": {"this_property": ["Drawing of randomly displaced supercells: 1 s on 4 vCPUs (AMD EPYC).", "r²SCAN single point, 102 runs (spin-polarised): from 6 s (30 atoms, 2×2×2 k-mesh) to 38 s (30 atoms, 36 k-points) on 16 vCPUs, summing to 27 min.", "r²SCAN single point, 40 runs (spin-polarised): from 12 s (25 atoms, 2×2×2 k-mesh) to 34 s (20 atoms, 12 k-points) on 4 vCPUs, summing to 12 min.", "PBEsol+U single point, 3 runs (5 atoms, spin-polarised): from 9 s (100 k-points) to 12 s (512 k-points) on 4 vCPUs (AMD EPYC), summing to 30 s.", "PBEsol+U relaxation (5 atoms, 200 k-points, spin-polarised, 6 steps): 25 s on 4 vCPUs (Intel Xeon).", "PBEsol+U single point with band energies, 2 runs (5 atoms, 400 k-points, spin-polarised): 25 s (bands at 221 k-points) and 27 s (bands at 52 k-points) on 4 vCPUs.", "PBEsol+U DFPT permittivity and Born charges with their ground state (5 atoms, 243 k-points, 576-point k-mesh for the density and further k-points of its own for the field's response, spin-polarised): 55 s on 16 vCPUs (AMD EPYC).", "phono3py and FourPhonon, phonon Boltzmann transport with three-phonon scattering and randomly sampled four-phonon processes, after a fit of force constants to given forces (5 atoms, 2,890 three-phonon q-points): 2.4 min on 16 vCPUs (AMD EPYC).", "Together these used 9.0 vCPU-hours."]}}